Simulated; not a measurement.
{"film": "amorphous In–Ga–Zn oxide (In:Ga:Zn = 4:2:3)", "defect": "one H in an oxygen vacancy", "method": "Plane-wave PAW DFT in VASP 6.6.1, with the potentials In_d, Ga_d_GW, Zn, O and H, at 450 eV, in a periodic amorphous cell of about 72 metal atoms, made self-consistent at the one k-point (¼, ¼, ¼). Each run begins with a rough one in PBEsol, which in a charged cell gives a BRMIX warning, as it starts from neutral atoms. Every run is a single point at a structure that r²SCAN relaxed in our DFT code, in a cell that a learned potential had quenched. A defect's structure is a minimum from a search about one site. It needn't be the lowest there, nor its charge the stable one. The cell has one defect for about 100 O, and a uniform background cancels any charge. Its O are matched to the perfect film's by the least movement, which also names any vacant site, and a distance from the defect is from the nearest of that site and its H. r²SCAN and LAK are meta-GGAs, and HSE06 is a screened hybrid. A quadrupole coupling, as NMR sees it, is C_Q = eQV_zz/h, where V_zz is the largest principal value in size of the electric field gradient at the nucleus, with the atoms at rest and no spin. η is that tensor's asymmetry, from 0 to 1, and near 1 the sign of C_Q means little. Q is 2.85783 for ²H, −25.58 for ¹⁷O, 772 for ¹¹⁵In, 107 for ⁷¹Ga and 122 for ⁶⁷Zn, in mb (Pyykkö, Mol. Phys. 116, 1328, 2018), the last good to 8%. The cores are frozen, so their polarisation is left out. The atoms described are any H, any hydroxyl's O, the nearest metal to any H on metal and, where electrons are trapped, the nearby metal or pair of metals whose spheres gain most s electrons in r²SCAN. Beside an H, those must also match the metals that hold the electrons in our DFT code. If that leaves no O or no metal, the most changed one is added, which is that within 4 Å whose 1s level the defect moves most, up or down. In, Ga and Zn count as bonded to O within 2.65, 2.35 and 2.5 Å, and to H within 2.45, 2.2 and 2.25, and H to O within 1.3.", "film's_making": "The film is modelled by 6 cubic, periodic and stoichiometric cells of 168 atoms, with no surface and no hydrogen of their own. A learned potential cooled each from a melt, at 10 K/ps from 1,900 to 700 K, at no pressure. 2 more of this film's cells were dropped for beginning to crystallise. r²SCAN relaxed the cells to zero pressure, though a cube keeps a shear stress of about 1 GPa, and aged them: it put a vacancy (neutral, and +2) or a proton at each O, or a hydride beside each metal atom, relaxed, undid that and relaxed again, and kept any form that was over 0.04 eV lower with no O–O or metal–metal bond. A wider search can still find lower ones. A sputtered or ALD film isn't made so, and its structure may differ.", "known_errors": "Against PySCF's r²SCAN with all electrons in 11 small molecules, the gradients at In, Ga and Zn were on average 10 to 12% too small with the usual potentials, and 2 to 4% with semicore ones, which free the next s and p shells. With either they were about 4% too small at O, and 3% too large at H. In four cells of amorphous InGaZnO₄, semicore potentials raised In's by 10%, Ga's by 9% and Zn's by 4%. No value here is corrected for that. In five defects' cells with the usual potentials, a cutoff of 600 eV or four k-points moved an element's in r²SCAN by under 1% on average. No larger cell was tried, and no second code has repeated a film.", "lab_check": "Against seven measured couplings of Zn, Ga and O in crystalline oxides and hydroxides, r²SCAN's median miss was 20%, which misses our bar of 15%, LAK's 20% and HSE06's 18%. r²SCAN's were 20 to 26% too small at three Ga, 43% at the one Zn, and up to 17% too large at three O. With semicore potentials, which we tried afterwards, its median miss was 18%. We found none at In or H, or in a film.", "series": "Quadrupole couplings: single H atoms in oxygen vacancies in amorphous In–Ga–Zn oxide (In:Ga:Zn = 4:2:3)", "cell": {"name": "cell 1, site 121", "atoms_with_no_defect": "In32 Ga16 Zn24 O96", "side_Å": 12.83, "film's_density_g/cm³": 6.04}, "charge": "+1", "hydrogen_is": "H on metal", "metals_about_the_vacant_site_in_the_perfect_film": "In2Ga2", "atoms_within_4_Å_of_the_defect_or_described_below,_by_their_numbers_in_this_cell,_xyz_in_Å": "the vacant site: 0.19 -0.82 -0.51; H 167: 0.00 0.00 0.00; Ga 46: -1.17 0.12 -1.15; Ga 37: 1.91 0.36 -0.37; O 125: -0.22 -0.73 -2.48; O 165: 1.89 -1.05 0.96; In 17: 0.27 -2.71 -2.08; In 12: 0.25 -2.31 1.52; O 134: -1.46 1.92 -1.00; O 160: -1.53 -1.25 1.73; Zn 66: -0.63 2.46 0.95; O 100: 1.51 1.43 -1.87; O 117: 0.09 -3.67 -0.13; O 123: 2.18 1.64 0.96; O 157: -0.18 1.46 2.55; O 115: -2.81 -0.76 -1.13; Zn 69: 1.13 0.21 -3.43; O 133: 2.29 -3.10 -1.65; In 15: 1.77 0.54 2.77; O 132: 3.47 -0.33 -1.22; O 73: -1.83 -3.26 -2.14; O 97: 0.75 -1.09 3.47; In 29: -3.27 -1.75 0.74; In 20: -1.26 -0.18 3.60; Ga 42: 3.42 -1.82 -2.31; O 116: 0.49 3.87 0.28; Zn 56: 3.53 -2.06 1.21", "nuclei": [{"nucleus": "²H of atom 167", "is": "an H on metal", "neighbours_(and_how_many_O_each_metal_has)": "Ga at 1.64 Å (3 O), Ga at 1.98 Å (4 O); nearest O at 2.37 and 2.60 Å", "C_Q_MHz": {"r²SCAN": 0.061, "LAK": 0.063, "HSE06": 0.062}, "η": {"r²SCAN": 0.17, "LAK": 0.17, "HSE06": 0.18}}, {"nucleus": "¹⁷O of atom 125", "is": "the most changed O within 4 Å", "neighbours_(and_how_many_O_each_metal_has)": "Ga at 1.84 Å (3 O), Zn at 1.90 Å (4 O), In at 2.08 Å (5 O)", "from_the_defect_Å": 2.02, "in_the_perfect_film": "Ga at 1.84 Å (4 O), Zn at 1.89 Å (4 O), In at 2.20 Å (6 O)", "moved_from_there_Å": 0.61, "in_the_perfect_film_in_r²SCAN": {"C_Q_MHz": 4.92, "η": 0.28}, "C_Q_MHz": {"r²SCAN": 5.53, "LAK": 5.25, "HSE06": 5.67}, "η": {"r²SCAN": 0.22, "LAK": 0.22, "HSE06": 0.25}}, {"nucleus": "⁷¹Ga of atom 46", "is": "the nearest metal to an H on metal", "neighbours": "O at 1.83, 1.84 and 1.87 Å; H at 1.64 Å; nearest metal Ga at 3.18 Å", "from_the_defect_Å": 1.64, "in_the_perfect_film": "O at 1.84, 1.84, 1.86 and 1.89 Å; nearest metal In at 2.99 Å", "moved_from_there_Å": 0.28, "in_the_perfect_film_in_r²SCAN": {"C_Q_MHz": -17.9, "η": 0.74}, "C_Q_MHz": {"r²SCAN": 22.0, "LAK": 22.0, "HSE06": 22.6}, "η": {"r²SCAN": 0.45, "LAK": 0.44, "HSE06": 0.46}}], "other_atoms_within_4_Å": {"columns": "the atom (and its neighbours), its distance from the defect in Å, C_Q in MHz in the perfect film in r²SCAN, the same here in r²SCAN, LAK and HSE06, and η here in r²SCAN", "rows": ["Ga 37 (4 O and 1 H, was 5 O) 1.98 4.6 21.8 22.0 22.8 0.73", "O 165 (In2GaZn) 2.26 1.70 2.81 2.65 2.86 0.71", "In 17 (5 O, was 6 O) 2.46 183 -128 -127 -134 0.56", "In 12 (5 O) 2.52 78 -98 -97 -105 0.68", "O 134 (InGaZn2) 2.61 4.19 4.06 3.89 4.19 0.26", "O 160 (In3) 2.62 6.19 5.67 5.25 5.94 0.14", "Zn 66 (4 O) 2.71 -24.5 21.8 22.2 -22.2 0.98", "O 100 (InGaZn) 2.80 4.29 5.04 4.76 5.22 0.40", "O 117 (In3Zn) 2.88 2.57 -2.06 -1.98 -2.16 0.35", "O 123 (InGa2) 2.89 -4.77 4.13 3.92 4.28 0.94", "O 157 (In2Zn2) 2.95 -2.02 -2.12 -2.02 -2.17 0.56", "O 115 (InGa2Zn) 3.07 2.96 -3.24 -3.15 -3.33 0.78", "Zn 69 (4 O) 3.23 -26.2 -31.9 -32.1 -33.1 0.94", "O 133 (In2Ga) 3.31 4.91 5.06 4.72 5.29 0.49", "In 15 (6 O) 3.33 -212 -262 -260 -275 0.39", "O 132 (InGa2) 3.39 5.62 5.55 5.23 5.75 0.20", "O 73 (InGaZn2) 3.56 -2.00 -2.37 -2.26 -2.43 0.67", "O 97 (In4, was In3Zn) 3.71 2.29 -2.48 -2.28 -2.65 0.46", "In 29 (5 O) 3.79 -150 -153 -153 -161 0.70", "In 20 (6 O) 3.81 175 174 173 184 0.40", "Ga 42 (4 O) 3.83 -7.4 -8.2 -8.2 -8.6 0.95", "O 116 (InGaZn) 3.91 5.57 5.78 5.40 6.01 0.49", "Zn 56 (4 O) 3.96 25.8 21.0 21.4 21.4 0.55"]}, "run_times": ["r²SCAN ground state, with core levels and field gradients, in VASP, 2 runs (168 atoms): 425 to 902 s each on 16 vCPUs (AMD EPYC, Intel Xeon).", "LAK ground state, with core levels and field gradients, in VASP (168 atoms): 849 s on 16 vCPUs (AMD EPYC).", "HSE06 ground state, with core levels and field gradients, in VASP (168 atoms): 3,234 s on 16 vCPUs (AMD EPYC)."]}